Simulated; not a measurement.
{"formula": "Ca3PdN", "space_group": "Pmma", "property": "relaxed structure and formation energy", "method": {"name": "r²SCAN", "program": "dft", "known_error": "On compounds other than oxides and halides in our tests, it missed measured formation enthalpies by 0.06 eV per atom and volumes by 1.6% on average. Its competing phases and elements may have used any of our builds. Put on one zero, their energies agreed within 0.13 meV per atom in nine of ten, but about one magnetic run in fifty ended in another state."}, "notes": ["A learned potential took the relaxation's first steps, and DFT finished it. No distortion of lower symmetry was looked for, except any that an order of spins or orbitals brings, so the crystal may be unstable against one.", "The hull is built from a list of measured and predicted phases of these elements, in the same method. Most of those were relaxed by a learned potential and then loosely by DFT, which in a few left the potential's cell as it was.", "In our tests the cohesive energies of 22 transition metals missed by 0.4 eV per atom on average, and a compound carries its elements' errors in proportion.", "The states at the Fermi level are averaged over about 0.1 eV.", "A label such as Ca1 counts that element's sites, in the structure's order.", "The formation energy is relative to fcc Ca, fcc Pd (ferromagnetic in r²SCAN, unlike the real metal; the moments lower that metal by about 10 meV per Pd atom) and N₂ molecules.", "Our list of phases has no other structure of this formula, so none was compared."], "caution": "Some of these results are doubtful; see the notes after them.", "structure": {"cell": {"a": 4.808, "b": 4.782, "c": 9.517}, "sites": [["Ca", "2e", 0.25, 0, 0.1145], ["Ca", "2e", 0.25, 0, 0.6162], ["Ca", "2f", 0.25, 0.5, 0.3227], ["Pd", "2f", 0.25, 0.5, 0.9165], ["N", "2e", 0.25, 0, 0.3567]], "relaxed_in": "r²SCAN", "before_relaxation": {"source": "a calculated one from the Alexandria database", "space_group": "Pmma", "cell": {"a": 4.875, "b": 4.807, "c": 9.504}, "sites": [["Ca", "2e", 0.25, 0, 0.1138], ["Ca", "2e", 0.25, 0, 0.618], ["Ca", "2f", 0.25, 0.5, 0.3249], ["Pd", "2f", 0.25, 0.5, 0.9126], ["N", "2e", 0.25, 0, 0.3591]]}}, "values": {"formation_energy_eV_per_atom": -0.691, "energy_above_hull_meV_per_atom": 115, "cohesive_energy_eV_per_atom": 3.72, "band_gap_eV": 0.0, "states_at_fermi_level_per_eV_per_atom": 0.29, "unenhanced_sommerfeld_coefficient_mJ_per_K2_per_mol_of_atoms": 0.68, "density_g_per_cm3": 3.65, "volume_Å3_per_atom": 21.88, "magnetic_order": "ferromagnetic", "kind_of_order_is_decided_in_this_method": false, "net_moment_μB_per_formula_unit": 0.44, "dimensions_of_bonding": 3, "is_polar": false, "nearest_neighbours_Å": {"Ca–N": 2.31, "Pd–Pd": 2.88}, "neighbours": {"Ca1": "1 N at 2.31 Å, 6 Pd (2 at 3.04 and 4 at 3.40 Å) and 4 Ca (2 at 3.11 and 2 at 3.24 Å)", "Ca2": "3 N (2 at 2.42 and 1 at 2.47 Å), 10 Ca at 3.27 to 3.68 Å and 2 Pd at 3.73 Å", "Ca3": "2 N at 2.41 Å (165° apart), 2 Ca at 3.11 Å and 2 Pd at 3.31 Å", "Pd": "2 Pd at 2.88 Å and 10 Ca at 3.04 to 3.73 Å", "N": "6 Ca at 2.31 to 2.47 Å [NCa₆ octahedron, angles 82 to 98°]"}, "lowest_mixture_of_other_formulas": [{"formula": "Ca2N", "space_group": "R-3m", "share_of_atoms": 0.6, "formation_energy_eV_per_atom": -0.897, "structure_is_from": "the Materials Project"}, {"formula": "CaPd", "space_group": "Cmcm", "share_of_atoms": 0.4, "formation_energy_eV_per_atom": -0.67, "structure_is_by_analogy": true}], "energy_above_that_mixture_meV_per_atom": 115}, "notes_on_the_results": {"notes": ["Through its 1 N, Ca1 shares corners with 5 Ca (Ca–N–Ca 82 to 180°). Through its 3 N, Ca2 shares edges with 2 Ca, and corners with 11 Ca (Ca–N–Ca 91 to 180°). Through its 2 N, Ca3 shares corners with 10 Ca (Ca–N–Ca 82 to 165°). That count leaves out Pd.", "The magnetic order is undecided, since no order with opposed spins was tried. DFT often gives a metal weak moments that the real one lacks, so this one's may not be real.", "Its electrons could fill whole bands, but these overlap the next by at least 1.23 eV."]}, "run_times": {"relaxation_and_ground_state": ["The learned potential PET-MAD, first guess at the structure, which DFT may not use (10 atoms): 11 s on 4 vCPUs (Intel Xeon).", "r²SCAN single point, 5 runs (10 atoms): from 15 s (144 k-points, light settings) to 32 s (450 k-points) on 4 vCPUs (Intel Xeon), summing to 1.9 min.", "r²SCAN single point (10 atoms, 450 k-points, spin-polarised): 29 s on 16 vCPUs (Intel Xeon).", "r²SCAN relaxation, 2 runs (10 atoms): 13 s (450 k-points, 4 steps) and 35 s (180 k-points, spin-polarised, 5 steps) on 16 vCPUs (Intel Xeon).", "r²SCAN single point with band energies (10 atoms, 450 k-points, bands at 195 k-points, spin-polarised): 42 s on 16 vCPUs (Intel Xeon).", "Together these used 40 vCPU-minutes."]}}